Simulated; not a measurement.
{"formula": "La2Al4O9", "space_group": "Pbam", "property": "Seebeck coefficient against doping and temperature", "of": {"carriers": "holes"}, "method": {"name": "Boltzmann equation at a constant relaxation time, on r²SCAN's bands with spin–orbit coupling", "program": "The DFT code and BoltzTraP2 26.3.1", "known_error": "In our only tests with gaps over 1 eV in r²SCAN, on three oxides and TiCoSb, whose gaps reach 2.2 eV, it fell short of all 14 measured coefficients, typically by a third. Our checks add no k-points between the lines that a note describes, so a value can occasionally be off by several times what they show, above all where many bands cross near an edge, as in a supercell."}, "notes": ["Each mass is that of one parabolic band with as many holes and the same conductivity or Seebeck coefficient.", "The values without an axis are for grains of all orientations side by side.", "While one sign of carrier conducts, the coefficient depends on how the relaxation time changes with energy, and not on its length. The second set of values has scattering in proportion to the density of states, which in doped crystals missed measurements by more, nearly always falling short, and sometimes had the wrong sign.", "Doping only moves the Fermi level in the static crystal's bands, which is crude at 10²¹ per cm³. Phonon drag and polarons are left out, and whether the crystal can be so doped or so heated isn't calculated.", "The remaining notes are on the crystal's structure and ground state.", "The gap in r²SCAN is typically 20 to 30% too narrow, by our tests."], "caution": "Some of these results are doubtful; see the notes after them.", "structure": {"cell": {"a": 7.639, "b": 8.395, "c": 5.666}, "sites": [["La", "4g", 0.1489, 0.325, 0], ["Al", "4e", 0, 0, 0.2588], ["Al", "4h", 0.1425, 0.6612, 0.5], ["O", "2d", 0, 0.5, 0.5], ["O", "4g", 0.1533, 0.0514, 0], ["O", "4h", 0.1479, 0.0727, 0.5], ["O", "8i", 0.103, 0.782, 0.2499]], "relaxed_in": "r²SCAN", "starting_structure": "a calculated one from the Materials Project"}, "values": {"net_doping_per_cm3": [1e+18, 1e+19, 1e+20, 1e+21], "seebeck_coefficient_microvolt_per_K": {"300 K": [764, 566, 368, 175], "600 K": [815, 616, 418, 219], "900 K": [847, 649, 450, 252]}, "seebeck_coefficient_with_scattering_by_density_of_states_microvolt_per_K": {"300 K": [709, 511, 315, 138], "600 K": [823, 625, 427, 238], "900 K": [872, 674, 476, 280]}, "seebeck_coefficient_by_axis_microvolt_per_K": {"a": {"300 K": [764, 566, 368, 174], "600 K": [815, 617, 418, 219], "900 K": [846, 648, 450, 251]}, "b": {"300 K": [748, 550, 353, 161], "600 K": [812, 613, 415, 218], "900 K": [859, 660, 462, 266]}, "c": {"300 K": [778, 580, 382, 188], "600 K": [817, 618, 420, 218], "900 K": [840, 642, 443, 243]}}, "conductivity_over_relaxation_time_1e18_per_ohm_m_s": {"300 K": [0.0046, 0.046, 0.45, 3.9], "600 K": [0.0027, 0.027, 0.27, 2.5], "900 K": [0.0021, 0.021, 0.21, 2.0]}, "conductivity_over_relaxation_time_by_axis_1e18_per_ohm_m_s": {"a": {"300 K": [0.008, 0.08, 0.79, 6.9], "600 K": [0.0048, 0.048, 0.47, 4.4], "900 K": [0.0037, 0.037, 0.37, 3.5]}, "b": {"300 K": [0.0029, 0.029, 0.28, 2.3], "600 K": [0.0016, 0.016, 0.15, 1.4], "900 K": [0.0012, 0.012, 0.12, 1.2]}, "c": {"300 K": [0.0029, 0.029, 0.28, 2.6], "600 K": [0.0018, 0.018, 0.18, 1.7], "900 K": [0.0014, 0.014, 0.14, 1.3]}}, "fermi_level_below_the_valence_band_top_eV": {"300 K": [-0.18, -0.12, -0.06, 0.01], "600 K": [-0.41, -0.29, -0.17, -0.04], "900 K": [-0.65, -0.47, -0.29, -0.1]}, "conductivity_mass_in_electron_masses": {"300 K": [6.2, 6.2, 6.3, 7.2], "600 K": [10, 10, 10, 11], "900 K": [13, 13, 13, 14]}, "seebeck_mass_in_electron_masses": {"300 K": [8.1, 8.1, 8.1, 7.7], "600 K": [6.0, 6.0, 6.0, 5.6], "900 K": [5.2, 5.2, 5.1, 5.0]}, "highest_power_factor_over_relaxation_time_1e10_W_per_m_K2_s": {"300 K": 12, "600 K": 12, "900 K": 13}, "doping_at_that_power_factor_per_cm3": {"300 K": 8e+20, "600 K": 1e+21, "900 K": 1e+21}, "seebeck_coefficient_at_that_power_factor_microvolt_per_K": {"300 K": 190, "600 K": 219, "900 K": 252}, "gap_of_these_bands_eV": 4.32}, "ground_state": {"method": "r²SCAN", "program": "dft", "energy_above_hull_meV_per_atom": 115, "magnetic_order": "none"}, "notes_on_the_results": {"notes": ["The holes are so heavy that they may hop rather than move in bands, which the calculation assumes.", "The bands have a gap of 4.32 eV, against a gap of 4.32 eV without spin–orbit coupling. r²SCAN puts empty f bands too low and filled ones too high, so these results would be unreliable if the narrow f bands of La lay near a band edge, which this calculation doesn't tell.", "Within 0.3 eV of their top, the valence bands have maxima at a point near k = (0.4, 0.31, 0.01) (one valley), at the zone-boundary point k = (0.5, 0.5, 0) (one valley, 0.02 eV lower), at the zone-boundary point k = (0.5, 0.5, 0) (one valley, shared by 2 bands, 0.18 eV lower) and at the zone-boundary point k = (0, 0, 0.5) (one valley, 0.20 eV lower). Here k is in the reciprocal axes of the conventional cell. Valleys with a barrier of under 15 meV between them count as one. Where two bands cross, the interpolation can make the crossing look like a valley.", "The sums count the calculated bands' states within 1.2 eV of the band edges, with BoltzTraP2's limit on the Fermi function's argument (fd._FD_XMAX) set to 60. For the second set, our script finds the mean squared velocity at each energy in bins of 0.005 meV, on up to eight randomly shifted k-meshes.", "BoltzTraP2 interpolated the bands from 308 k-points that symmetry leaves distinct, and misses further points near the edges by about 1 meV. The crystal's lattice planes lie up to 8.4 Å apart, so each k-point near a band edge was put on a line of 12 across the zone, at right angles to those planes. As a check, the sums were repeated with lines of half as many, and with a Fourier series that is smoother from one line to the next, each time with other random shifts. That changes the given tables of Seebeck coefficients and conductivities by 4% or less, with a coefficient's size taken as at least 86 μV/K and at most 500.", "The highest power factor is sought among the dopings of 10¹⁷ to 10²¹ per cm³ that give the coefficient the carriers' own sign, and leave the Fermi level within 0.5 eV of the gap. At 600 and 900 K it is still rising at one of those limits."]}, "run_times": {"this_property": ["r²SCAN+SOC single point with band energies, 2 runs (30 atoms, 24 k-points): 41 s (bands at 94 k-points) and 53 s (bands at 30 k-points) on 16 vCPUs.", "r²SCAN+SOC single point with band energies, 2 runs (30 atoms, 24 k-points, bands at 115 k-points): 72 s to 11 min each on 16 vCPUs (Intel Xeon).", "BoltzTraP2, band interpolation and Boltzmann transport, 3 runs (30 atoms, 30 bands): from 32 s (161 irreducible k-points) to 34 s (308 irreducible k-points) on 4 vCPUs (AMD EPYC), summing to 1.7 min.", "BoltzTraP2, band interpolation and search for valleys (30 atoms, 30 bands, 84 irreducible k-points): 3 s on 4 vCPUs (AMD EPYC).", "Together these used 3.9 vCPU-hours."]}}